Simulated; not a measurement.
{"formula": "AgZn2AlTe4", "space_group": "I-42m", "property": "point defect", "of": {"defect": "Te vacancy"}, "method": {"name": "DD-RSH-CAM supercell at one k-point, with the atoms held where r²SCAN+rVV10 left them after a search in PBEsol, and corrected for its size", "program": "VASP 6.6.1, with our DFT code for the band gap and the permittivities, and pydefect 0.10.1 for the correction", "known_error": "Seven anion vacancies' levels were 0.2 eV from measured ones on average."}, "notes": ["Charges from +2 to −4 were calculated, in a supercell of 48 atoms whose images lie 11.5 Å apart. There, at one mean-value k-point, away from Γ, VASP relaxed 20 defect structures with PBEsol, and then, with r²SCAN+rVV10, the best at each charge that the defect held. A relaxation stops, often at its first step in the second functional, once it is predicted to gain under 4 meV more in the first or 8 meV in the second, and that gain is counted. One that runs out of steps may have up to 50 meV left. The size correction (after Kumagai and Oba) uses a static permittivity of 10.0 to 10.1 by axis.", "VASP then ran DD-RSH-CAM on six of the defect's structures and on the perfect cell, with the atoms held. Those are the states that were stable in r²SCAN or might become so, and the hybrid hasn't tested any other charge. The valence-band top is the perfect cell's highest level, moved by r²SCAN's step from its k-point to the true top, and the gap of 2.5 eV is DD-RSH-CAM's by our DFT code. These values leave out spin–orbit coupling, which narrows the ground state's gap by 0.22 eV. DD-RSH-CAM's share of exact exchange falls from 100% at short range to 13% at long range, which is the inverse of the crystal's electronic permittivity, and is half way between at 0.4 Å.", "The remaining notes are on the crystal's structure and ground state.", "r²SCAN+rVV10 puts Cu's and Ag's filled d levels too high, so such a compound's gap is typically 0.6 to 1.1 eV too narrow, and can close.", "With spin–orbit coupling a gap in r²SCAN+rVV10 is usually too narrow, so it needn't be nearer the real one than the gap without."], "caution": "Some of these results are doubtful; see the notes after them.", "structure": {"cell": {"a": 6.202, "c": 12.129}, "sites": [["Ag", "2a", 0, 0, 0], ["Zn", "4d", 0, 0.5, 0.25], ["Al", "2b", 0, 0, 0.5], ["Te", "8i", 0.2406, 0.2406, 0.3719]], "relaxed_in": "r²SCAN+rVV10", "starting_structure": "a calculated one, made by putting other elements into a structure from the Materials Project or the Crystallography Open Database and relaxing it with the learned potential PET-OMat"}, "values": {"host_band_gap_eV": 2.51, "stable_charges": [2, 0, -1, -2], "transition_levels": [{"charges": "+2/0", "above_valence_band_eV": 0.69, "below_conduction_band_eV": 1.82}, {"charges": "0/-1", "above_valence_band_eV": 1.8, "below_conduction_band_eV": 0.7}, {"charges": "-1/-2", "above_valence_band_eV": 1.84, "below_conduction_band_eV": 0.66}]}, "ground_state": {"method": "r²SCAN+rVV10", "program": "our DFT code", "energy_above_hull_meV_per_atom": 5, "magnetic_order": "none"}, "notes_on_the_results": {"notes": ["As the Fermi level rises through the gap, the defect's charge goes from +2 to 0, then −1, then −2. (+2/0) lies 0.69 eV above the valence-band top and 1.82 eV below the conduction-band bottom. It takes more than one electron at once (negative U), and there the charge +1 lies 0.72 eV higher. (0/−1) lies 1.80 eV above the valence-band top and 0.70 eV below the conduction-band bottom. (−1/−2) lies 1.84 eV above the valence-band top and 0.66 eV below the conduction-band bottom.", "Counting from the valence-band top, the study from r²SCAN+rVV10's energies, in HSE06's gap of 2.1 eV, has (+2/0) at 0.41 eV; (0/−1) at 1.46 eV; (−1/−2) at 1.59 eV. That puts (+2/0) 1.67 eV, (0/−1) 0.62 eV and (−1/−2) 0.49 eV below HSE06's conduction-band bottom.", "At a charge of +2, its nearest Al (at first 2.62 Å away) moves about 0.65 Å outwards, its 2 nearest Zn (at first 2.65 Å away) move about 0.7 Å outwards, and its nearest Ag (at first 2.76 Å away) moves about 0.5 Å outwards. At a charge of 0, one Ag atom nearby moves 1.8 Å towards the site, and then has 1 Al at 2.56 Å, 1 Zn at 2.65 Å and 1 Te at 2.99 Å. At a charge of −1, with one unpaired electron and 51% of the atoms' spin on one Al, one Ag, one Zn and one Te, one Ag atom nearby moves 2.1 Å, into the empty site, and then has 1 Al at 2.57 Å and 2 Zn at 2.64 Å. At a charge of −2, one Ag atom nearby moves 1.9 Å towards the site, and then has 1 Al at 2.48 Å and 2 Zn at 2.70 Å.", "At a charge of −1 it has in effect become Ag on Te's site beside a vacancy of Ag. No barrier to that change was calculated, so a plain vacancy may persist, with other levels. Only the nearest neighbours are listed, so longer bonds may be left out.", "The charge −1 is stable by only 0.02 eV, which is within this method's error, so it may not be stable at all."]}, "run_times": {"this_property": ["Our DFT code, r²SCAN DFPT permittivity and Born charges with their ground state (8 atoms, 75 k-points, 7×7×7 k-mesh for the density and further k-points of its own for the field's response): 39 s on 16 vCPUs (AMD EPYC).", "Our DFT code, RPA@r²SCAN dielectric matrix at one q-point with its ground state (8 atoms, 4 k-points, 973 empty bands, 150 eV screening cutoff): 31 s on 16 vCPUs (AMD EPYC).", "Our DFT code, DD-RSH-CAM single point (8 atoms, 75 k-points): 55 s on 16 vCPUs (AMD EPYC).", "Our DFT code, DD-RSH-CAM's screened stand-in single point with band energies (8 atoms, 75 k-points, bands at 2 k-points): 93 s on 16 vCPUs (AMD EPYC).", "Our DFT code, r²SCAN single point, 2 runs (8 atoms): 8 s (36 k-points) and 14 s (200 k-points) on 4 vCPUs (Intel Xeon 6975P-C).", "Our DFT code, r²SCAN single point with band energies, 3 runs (8 atoms): from 8 s (36 k-points, bands at 13 k-points) to 22 s (36 k-points, bands at 49 k-points) on 4 vCPUs, summing to 38 s.", "Our DFT code, HSE06 single point with band energies (8 atoms, 75 k-points, bands at 2 k-points): 61 s on 16 vCPUs (Intel Xeon).", "Our DFT code, r²SCAN DFPT Γ-point phonons, permittivity and Born charges with their ground state (8 atoms, 75 k-points, 7×7×7 k-mesh for the density and further k-points of its own for the field's response): 3.4 min on 4 vCPUs (Intel Xeon 6975P-C).", "pydefect, finite-size charge corrections, 28 runs: 2 to 3 s each on 4 vCPUs, summing to 61 s.", "Its runs, timed or not, include those on the perfect crystal, and the semilocal search for the defect's structures."]}}